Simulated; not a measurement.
{"formula": "MnPdP", "space_group": "P-62m", "property": "relaxed structure and formation energy", "method": {"name": "r²SCAN", "program": "dft", "known_error": "On magnetic metals in our tests, it missed measured formation enthalpies by 0.08 eV per atom and volumes by 2% on average. Its competing phases and elements may have used any of our builds. Put on one zero, their energies agreed within 0.13 meV per atom in nine of ten, but about one magnetic run in fifty ended in another state."}, "notes": ["A learned potential took the relaxation's first steps, and DFT finished it. No distortion of lower symmetry was looked for, except any that an order of spins or orbitals brings, so the crystal may be unstable against one.", "The hull is built from a list of measured and predicted phases of these elements, in the same method. Most of those were relaxed by a learned potential and then loosely by DFT, which in a few left the potential's cell as it was.", "In our tests the cohesive energies of 22 transition metals missed by 0.4 eV per atom on average, and a compound carries its elements' errors in proportion.", "The states at the Fermi level are averaged over about 0.1 eV.", "A label such as P1 counts that element's sites, in the structure's order.", "r²SCAN can give a metal moments that are too large, or that the real one lacks, and can choose the wrong order.", "r²SCAN's large moments on Mn made several metals' volumes over 5% too large in our tests."], "caution": "Some of these results are doubtful; see the notes after them.", "values": {"formation_energy_eV_per_atom": -0.491, "energy_above_hull_meV_per_atom": 63, "cohesive_energy_eV_per_atom": 4.06, "band_gap_eV": 0.0, "states_at_fermi_level_per_eV_per_atom": 0.41, "unenhanced_sommerfeld_coefficient_mJ_per_K2_per_mol_of_atoms": 0.96, "density_g_per_cm3": 7.79, "volume_Å3_per_atom": 13.66, "magnetic_order": "antiferromagnetic", "kind_of_order_is_decided_in_this_method": false, "net_moment_μB_per_formula_unit": 0.0, "dimensions_of_bonding": 3, "is_polar": false, "nearest_neighbours_Å": {"Mn–P": 2.33, "Pd–P": 2.47}, "neighbours": {"Mn": "4 P (2 at 2.33 and 2 at 2.45 Å), 2 Mn at 2.80 Å and 6 Pd (2 at 2.81 and 4 at 2.85 Å) [MnP₄ tetrahedron, angles 97 to 115°]", "Pd": "5 P (1 at 2.47 and 4 at 2.65 Å) and 6 Mn (2 at 2.81 and 4 at 2.85 Å)", "P1": "6 Mn at 2.45 Å and 3 Pd at 2.47 Å [PMn₆Pd₃ tricapped trigonal prism]", "P2": "3 Mn at 2.33 Å and 6 Pd at 2.65 Å [PMn₃Pd₆ tricapped trigonal prism]"}, "shortest_distances_of_other_pairs_Å": {"Pd–Pd": 3.3}, "lowest_mixture_of_other_formulas": [{"formula": "Mn3PdP2", "space_group": "Pmc2_1", "share_of_atoms": 0.667, "formation_energy_eV_per_atom": -0.579, "structure_is_by_analogy": true}, {"formula": "Pd3P", "space_group": "Pnma", "share_of_atoms": 0.267, "formation_energy_eV_per_atom": -0.509, "structure_is_from": "the Materials Project"}, {"formula": "PdP2", "space_group": "C2/c", "share_of_atoms": 0.067, "formation_energy_eV_per_atom": -0.497, "structure_is_from": "the Materials Project"}], "energy_above_that_mixture_meV_per_atom": 63}, "structure": {"cell": {"a": 6.217, "c": 3.674}, "sites": [["Mn", "3f", 0.2604, 0, 0], ["Pd", "3g", 0.602, 0, 0.5], ["P", "1b", 0, 0, 0.5], ["P", "2c", "1/3", "2/3", 0]], "relaxed_in": "r²SCAN", "before_relaxation": {"source": "a calculated one from the Open Quantum Materials Database", "space_group": "P-62m", "cell": {"a": 6.04, "c": 3.722}, "sites": [["Mn", "3f", 0.2531, 0, 0], ["Pd", "3g", 0.5976, 0, 0.5], ["P", "1b", 0, 0, 0.5], ["P", "2c", "1/3", "2/3", 0]]}}, "notes_on_the_results": {"notes": ["Through its 4 P, Mn shares edges with 2 Mn and 6 Pd, and corners with 10 Mn (Mn–P–Mn 97 to 141°) and 6 Pd. Through its 5 P, Pd shares edges with 6 Mn and 6 Pd, and corners with 6 Mn and 10 Pd (Pd–P–Pd 120 to 138°).", "The formation energy is relative to antiferromagnetic δ-Mn (lower in r²SCAN than its usual form), fcc Pd (ferromagnetic in r²SCAN, unlike the real metal; the moments lower that metal by about 10 meV per Pd atom) and black P (measured enthalpies usually start from red P or else from white P, which lies higher).", "Another structure of this formula, one from the Materials Project in space group P-62m too but with its atoms arranged differently, lies 48 meV per atom below the crystal. That structure has a formation energy of −0.539 eV per atom and 14.5 Å³ per atom, and is listed with 9 atoms in its primitive cell. On its own mesh of k-points, that structure's gap is zero in r²SCAN (a full calculation may find another magnetic order, and a gap that differs by about 1 eV).", "The magnetic order is undecided, since the lowest states are too close to rank with confidence.", "In its magnetic order, a distortion shifts atoms by up to 0.02 Å, which is averaged out in the structure that is given."]}, "run_times": {"relaxation_and_ground_state": ["The learned potential PET-OMat, first guess at the structure, which DFT may not use (9 atoms): 6 s on 4 vCPUs (AMD EPYC).", "r²SCAN single point, 6 runs: from 11 s (9 atoms, 360 k-points, light settings) to 42 s (9 atoms, 832 k-points, spin-polarised) on 4 vCPUs (Intel Xeon), summing to 2.4 min.", "r²SCAN single point, 10 runs (spin-polarised): from 12 s (18 atoms, 180 k-points, light settings) to 1.9 min (18 atoms, 512 k-points) on 16 vCPUs, summing to 7.1 min.", "r²SCAN relaxation, 4 runs (spin-polarised): from 22 s (18 atoms, 160 k-points, 6 steps) to 68 s (18 atoms, 162 k-points, 6 steps) on 16 vCPUs, summing to 2.7 min.", "r²SCAN single point with band energies (18 atoms, 512 k-points, bands at 169 k-points, spin-polarised): 45 s on 16 vCPUs (AMD EPYC).", "Together these used 3.0 vCPU-hours."]}}